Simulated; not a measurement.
{"formula": "Rb6Hg3F14", "space_group": "P3", "property": "Bader charges", "method": {"name": "r²SCAN, with Bader's analysis of the density", "program": "our DFT code", "known_error": "In our tests on over 100 crystals, our DFT code's and VASP's mean charges of an element differed by 0.01 e in the median, and by about 0.3 e at most, in perchlorates, where our DFT code's match a calculation with all the electrons."}, "notes": ["Sites are numbered by element in the order of the structure's list, and are given only where an element's atoms differ by 0.05 e or more.", "A Bader charge is not an oxidation state: in a salt it's usually smaller, and in an alloy it also counts how the atoms share the space.", "Our own script averages the atoms' charges, and gives any maximum of the density on a bond between two like atoms of a non-metal or metalloid to those atoms.", "The values leave out spin–orbit coupling.", "The remaining notes are on the crystal's structure and ground state.", "r²SCAN can choose the wrong magnetic order, or give one to a crystal that really has none."], "caution": "The crystal's structure or ground state is in some doubt; see the notes after the results.", "structure": {"cell": {"a": 9.715, "c": 6.243}, "sites": [["Rb", "3d", 0.0408, 0.4597, 0], ["Rb", "3d", 0.2705, 0.223, 0.4697], ["Hg", "1a", 0, 0, 0.0067], ["Hg", "1b", "1/3", "2/3", 0.5479], ["Hg", "1c", "2/3", "1/3", 0.6478], ["F", "1a", 0, 0, 0.6699], ["F", "1b", "1/3", "2/3", 0.2088], ["F", "3d", 0.0396, 0.2078, 0.1986], ["F", "3d", 0.1841, 0.7351, 0.7343], ["F", "3d", 0.4681, 0.2651, 0.8413], ["F", "3d", 0.5297, 0.1336, 0.4588]], "relaxed_in": "r²SCAN", "starting_structure": "a calculated one from the Alexandria database"}, "values": {"mean_charges_e": {"Rb": 0.92, "Hg": 1.4, "F": -0.69}, "charges_of_unlike_sites_e": {"Hg1": 1.22, "Hg2": 1.2, "Hg3": 1.77, "F1": -0.72, "F2": -0.72, "F3": -0.77, "F4": -0.76, "F5": -0.61, "F6": -0.61}, "mean_basin_volumes_Å3": {"Rb": 26.6, "Hg": 21.4, "F": 18.0}}, "ground_state": {"method": "r²SCAN", "program": "our DFT code", "energy_above_hull_meV_per_atom": 62, "magnetic_order": "ferromagnetic", "kind_of_order_is_decided_in_this_method": false}, "notes_on_the_results": {"notes": ["The basins leave out 7% of the cell, where the density is under 0.001 electrons per bohr³.", "The remaining notes are on the crystal's structure and ground state.", "The magnetic order is undecided, since the lowest states are too close to rank with confidence.", "At its size, the gap in r²SCAN is typically 20 to 40% too narrow, by our tests, and can be under half the real one."]}, "run_times": {"this_property": ["Our DFT code, r²SCAN single point with Bader charges (23 atoms, 96 k-points, spin-polarised): 71 s on 16 vCPUs (Intel Xeon)."]}}